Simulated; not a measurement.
{"formula": "AgAsS2", "space_group": "C2/c", "property": "electric field gradients and quadrupole couplings", "method": {"name": "r²SCAN", "program": "dft", "known_error": "In our tests on 74 crystals, 83 quadrupole couplings of various elements lay typically 10% from the measured ones, and within 25% four times in five, though small ones can be far off."}, "notes": ["The gradients are for atoms at rest. Vzz is the tensor's principal value of largest size. A coupling is the size of eQVzz/h, for the isotope's tabulated quadrupole moment Q (Stone, IAEA, INDC(NDS)-0833, 2021). A site's number counts its element's sites in the structure's order.", "The remaining notes are on the crystal's structure and ground state.", "A real form can lie above another if it is made at high pressure or temperature. DFT can also misrank two forms, as r²SCAN puts rutile above anatase, and hcp Co above bcc.", "r²SCAN puts Cu's and Ag's filled d levels too high, so such a compound's gap is typically 0.6 to 1.1 eV too narrow, and can close."], "caution": "Some of these results are doubtful; see the notes after them.", "structure": {"cell": {"a": 15.256, "b": 7.884, "c": 17.439, "beta": 100.86}, "sites": [["Ag", "4e", 0, 0.1216, 0.25], ["Ag", "4e", 0, 0.6378, 0.25], ["Ag", "8f", 0.0671, 0.1166, 0.5793], ["Ag", "8f", 0.1427, 0.3855, 0.4119], ["As", "8f", 0.0932, 0.3832, 0.0876], ["As", "8f", 0.1721, 0.1142, 0.9201], ["As", "8f", 0.2469, 0.1405, 0.2311], ["S", "8f", 0.0017, 0.4078, 0.8967], ["S", "8f", 0.0687, 0.0917, 0.4126], ["S", "8f", 0.1262, 0.3267, 0.2207], ["S", "8f", 0.143, 0.1593, 0.7871], ["S", "8f", 0.2072, 0.4352, 0.5733], ["S", "8f", 0.2172, 0.032, 0.1111]], "relaxed_in": "r²SCAN", "starting_structure": "a measured one from the Crystallography Open Database"}, "values": {"sites": {"Ag1": {"Vzz_1e21_V_per_m2": 4.24, "asymmetry": 0.73}, "Ag2": {"Vzz_1e21_V_per_m2": -8.34, "asymmetry": 0.69}, "Ag3": {"Vzz_1e21_V_per_m2": -6.46, "asymmetry": 0.88}, "Ag4": {"Vzz_1e21_V_per_m2": -7.15, "asymmetry": 0.58}, "As1": {"Vzz_1e21_V_per_m2": -17.1, "asymmetry": 0.23, "Vzz_axis": "at 46° to its shortest bond (to S)", "isotope": "75As", "quadrupole_coupling_size_MHz": 129, "highest_NQR_line_MHz": 64.9}, "As2": {"Vzz_1e21_V_per_m2": -17.3, "asymmetry": 0.23, "Vzz_axis": "at 50° to its shortest bond (to S)", "isotope": "75As", "quadrupole_coupling_size_MHz": 130, "highest_NQR_line_MHz": 65.7}, "As3": {"Vzz_1e21_V_per_m2": -17.9, "asymmetry": 0.26, "Vzz_axis": "at 35° to its shortest bond (to S)", "isotope": "75As", "quadrupole_coupling_size_MHz": 135, "highest_NQR_line_MHz": 68.2}, "S1": {"Vzz_1e21_V_per_m2": 13.8, "asymmetry": 0.37, "isotope": "33S", "quadrupole_coupling_size_MHz": 23.1, "highest_NQR_line_MHz": 11.8}, "S2": {"Vzz_1e21_V_per_m2": 13.7, "asymmetry": 0.31, "isotope": "33S", "quadrupole_coupling_size_MHz": 23.0, "highest_NQR_line_MHz": 11.7}, "S3": {"Vzz_1e21_V_per_m2": -13.1, "asymmetry": 0.48, "isotope": "33S", "quadrupole_coupling_size_MHz": 21.9, "highest_NQR_line_MHz": 11.4}, "S4": {"Vzz_1e21_V_per_m2": -13.6, "asymmetry": 0.46, "isotope": "33S", "quadrupole_coupling_size_MHz": 22.7, "highest_NQR_line_MHz": 11.8}, "S5": {"Vzz_1e21_V_per_m2": -16.6, "asymmetry": 0.43, "isotope": "33S", "quadrupole_coupling_size_MHz": 27.8, "highest_NQR_line_MHz": 14.3}, "S6": {"Vzz_1e21_V_per_m2": 15.0, "asymmetry": 0.52, "isotope": "33S", "quadrupole_coupling_size_MHz": 25.1, "highest_NQR_line_MHz": 13.1}}}, "ground_state": {"method": "r²SCAN", "program": "dft", "energy_above_hull_meV_per_atom": 11, "magnetic_order": "none"}, "notes_on_the_results": {"notes": ["By Löwdin's projections, As1's p orbital along the axis of Vzz holds 1.08 electrons, and the two across it 0.82 each on average; As2's p orbital along the axis of Vzz holds 1.09 electrons, and the two across it 0.82 each on average; As3's p orbital along the axis of Vzz holds 1.06 electrons, and the two across it 0.82 each on average. These counts move charge from anions to cations, so they compare only between sites with like neighbours, and to about 0.03 electron. In our tests such counts followed large changes of a gradient, but not always those of about 10%.", "Where the asymmetry is near 1, Vzz's sign and axis say little.", "The remaining notes are on the crystal's structure and ground state.", "The crystal lies 11 meV per atom above another structure of this formula, a measured one (COD 9008166) in space group R-3."]}, "run_times": {"this_property": ["r²SCAN single point with electric field gradients (48 atoms, 50 k-points): 40 s on 16 vCPUs (AMD EPYC).", "r²SCAN single point (48 atoms, 50 k-points): 84 s on 16 vCPUs (AMD EPYC).", "Together these used 33 vCPU-minutes."]}}